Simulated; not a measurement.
{"formula": "Mn2NiPd6", "space_group": "Fmmm", "property": "electric field gradients and quadrupole couplings", "method": {"name": "r²SCAN", "program": "our DFT code", "known_error": "In our tests on 74 crystals, none a known magnet or with a U, 83 quadrupole couplings lay typically 10% from the measured ones, but small ones can be far off, and in four salts with nearly degenerate d orbitals Fe's Mössbauer splittings were mostly 1.6 to 3 times too large."}, "notes": ["The gradients are for atoms at rest. Vzz is the tensor's principal value of largest size. A coupling is the size of eQVzz/h, for the isotope's tabulated quadrupole moment Q (Stone, IAEA, INDC(NDS)-0833, 2021). A site's number counts its element's sites in the structure's order.", "The gradient at Ni is less sure than the known error says. In our repeats of gradients over 0.3 × 10²¹ V/m² that passed our other checks, our DFT code's and VASP's sizes differed by over a quarter at 17 of 48 sites of Ni and 12 of 44 of Ir, against 4% of all others.", "The gradients are those of the magnetic state, whose order, uneven filling of the orbitals or slight distortion can give a site a gradient or an asymmetry that the structure's symmetry forbids. Where it makes a site's atoms differ, the largest is given. An NQR line leaves out the hyperfine field of that order, which would split it.", "The remaining notes are on the crystal's structure and ground state.", "r²SCAN can give a metal moments that are too large, or that the real one lacks, and can choose the wrong order."], "caution": "Some of these results are doubtful; see the notes after them.", "values": {"sites": {"Mn": {"Vzz_1e21_V_per_m2": -1.3, "asymmetry": 0.03, "Vzz_axis": "along b", "isotope": "55Mn", "quadrupole_coupling_size_MHz": 10.3, "highest_NQR_line_MHz": 3.1}, "Ni": {"Vzz_1e21_V_per_m2": -7.32, "asymmetry": 0.15, "isotope": "61Ni", "quadrupole_coupling_size_MHz": 28.7, "highest_NQR_line_MHz": 14.4}, "Pd1": {"Vzz_1e21_V_per_m2": 2.57, "asymmetry": 0.02, "isotope": "105Pd", "quadrupole_coupling_size_MHz": 41.0, "highest_NQR_line_MHz": 12.3}, "Pd2": {"Vzz_1e21_V_per_m2": 1.93, "asymmetry": 0.58, "isotope": "105Pd", "quadrupole_coupling_size_MHz": 30.9, "highest_NQR_line_MHz": 8.75}}}, "structure": {"cell": {"a": 3.909, "b": 11.243, "c": 11.77}, "sites": [["Mn", "8i", 0, 0, 0.3387], ["Ni", "4a", 0, 0, 0], ["Pd", "8h", 0, 0.3392, 0], ["Pd", "16m", 0, 0.1595, 0.1664]], "relaxed_in": "r²SCAN", "starting_structure": "a calculated one from the Alexandria database"}, "ground_state": {"method": "r²SCAN", "program": "our DFT code", "energy_above_hull_meV_per_atom": 34, "magnetic_order": "antiferromagnetic", "kind_of_order_is_decided_in_this_method": false}, "notes_on_the_results": {"notes": ["By Löwdin's projections, Mn's d orbitals hold 5.46 electrons, and dxy + dx²−y² − (dxz + dyz)/2 − dz² is −0.02, with z along the axis of Vzz. These counts move charge from anions to cations, so they compare only between sites with like neighbours, and to about 0.03 electron. A positive imbalance makes Vzz more positive, but uneven p orbitals, which aren't counted, often outweigh it.", "The gradient at Pd1 and Pd2 is what is left of large parts that cancel. In our repeats of gradients over 0.3 × 10²¹ V/m² that passed our other checks, our DFT code's and VASP's sizes differed by over a quarter at 3 of 36 sites of Pd and 12 of 55 of Pt.", "At Ni, Pd1 and Pd2, a coarser mesh of k-points may change the gradient by up to a quarter, or by 0.04 × 10²¹ V/m² where it is small.", "The remaining notes are on the crystal's structure and ground state.", "The magnetic order is undecided, since the lowest states are too close to rank with confidence."]}, "run_times": {"this_property": ["Our DFT code, r²SCAN single point with electric field gradients, 2 runs (18 atoms, spin-polarised): 53 s (324 k-points) and 1.7 min (704 k-points) on 16 vCPUs (AMD EPYC).", "Our DFT code, r²SCAN single point (18 atoms, 324 k-points, spin-polarised): 63 s on 16 vCPUs (AMD EPYC).", "Together these used 58 vCPU-minutes."]}}